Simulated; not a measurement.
{"material": "amorphous SiO₂/largely crystalline HfO₂ with an oxide layer of B, at 3.6×10¹⁴ cations/cm²", "family": "thinner and thicker dipole layers between amorphous silica and largely crystalline hafnia", "design": {"dopant": "B", "codopant": null, "share": 50, "cations": 4}, "added_cations_1e14_per_cm2": {"B": 3.63}, "method": "Learned potentials made this structure. NEP89 quenched the two films, and PET-MAD relaxed them, and then, with every mass set to 25 u, melted the middle of the stack at 5000 K, held it at 3200 K for 4.5 ps, cooled it to 1400 K in 9 ps and then to 100 K, and relaxed it. r²SCAN at 500 eV (PAW, Γ point, dipole correction) then relaxed it for up to 12 steps, towards 0.12 eV/Å. Atoms tagged 0 stayed where the potentials put them, and those tagged 2 moved as one body. The undoped stacks' and crystalline oxides' values were calculated beforehand in the DFT code, with the same PAW files. A threshold shift is the vacuum step of a blank, which is the same stack with a layer of HfO₂, less this stack's. The blank's layer has as many cations as this one. What HSE06 adds to the blank is taken from a blank with eight. No cell was tested for whether bonds still join the silica to the hafnia.", "check_against_measurements": "At this dose the method failed its check. With La, Al and Y, mean shifts from the blank were 0.165 V off, where predicting no shift gives 0.166, though the three came out in the measured order. From the stack with no layer, which wasn't the check's zero, they were 0.05 V off. The measured values were interpolated or scaled from other doses, and the other elements and quantities are unchecked at this one. No measured shift was compared for B.", "limits": "There is no silicon channel, gate metal or fixed charge, and the layer was put at the interface by hand. The potentials have no explicit long-range electrostatics. PET-MAD's energies favour large dipoles more than r²SCAN's do, so it probably exaggerates differences between layers. The slab's free faces can set its gap. The melt's height is fixed by an assumed volume for each oxide, which the added thickness mostly repeats.", "note": "This is one small glass. Its step scatters from glass to glass by 0.6 to 1.2 V, depending on the layer, so only the mean of many is a prediction. A state's shares are as the DFT code divides it among the atoms, and another division would give other shares.", "zero_of_the_shifts": "The blank only adds HfO₂ to HfO₂, which should shift nothing, yet its vacuum step lies 0.21 ± 0.05 V from that of the stack with no layer, for an unknown cause. So the zero of these shifts is unsure by about that much, and those from the blank were mostly more negative than the measured ones. This layer's mean shift is negative from the blank and positive from the stack with no layer, so the calculation doesn't show which way it moves a threshold.", "threshold_shift_of_all_cells_V": {"mean": -0.098, "standard_error": 0.08, "cells": 127, "mean_from_the_stack_with_no_layer": 0.111}, "r2SCAN": {"vacuum_step_hafnia_less_silica_eV": -1.888, "slab_gap_eV": 4.004, "highest_filled_state_shares": {"O": 0.93, "Si": 0.01, "Hf": 0.04, "B": 0.02}, "lowest_empty_state_shares": {"O": 0.39, "Si": 0.0, "Hf": 0.6, "B": 0.01}, "threshold_shift_V": 0.889, "largest_force_left_eV_per_angstrom": 0.103, "dopants": {"B": {"effective_coordination_number": 2.93, "oxygen_bond_angstrom": 1.376, "share_of_its_oxygens_on_Si": 0.33, "share_of_its_oxygens_on_Hf": 0.67}}, "Si_O_Si_bridges": 44, "oxygens_on_one_Si": 8, "O_O_bonds": 0}, "structure_from_the_learned_potentials": {"cell_angstrom": [10.5, 10.5, 27.0], "elements": "O O Si O O O O Si Si O O Si O O O Si O O Si Si Si O O Si O O O Si O O Si Si O O O O O Si Si O O O Si Si O O Si O O Si O O O O O O O O O Si O Si Si O O O O Si Si O O Si O Hf O Hf O Hf Hf O O Hf Hf O O O O Hf O O O O O O O Hf O Hf O Hf O Hf O O Hf O O Hf O O O Hf O Hf O O O O O Hf O O O Hf O O O O Hf Hf O Hf Hf Hf O O O Hf O O O O O Hf B O O O B B O O O B", "tags": "0111010001010011100100100000110011000100101011101110101000011010111101111122111211212222112221121111121221112222222211111211121212211212222112221111111111", "positions_angstrom": [[2.293, 9.936, 7.036], [7.898, 0.63, 9.913], [6.152, 7.881, 11.341], [2.841, 5.109, 10.785], [10.026, 10.475, 7.241], [9.225, 6.624, 11.797], [7.614, 9.796, 5.933], [3.198, 8.731, 6.442], [0.568, 2.601, 8.509], [4.425, 10.27, 13.111], [9.346, 1.275, 5.144], [4.186, 10.028, 11.51], [1.461, 1.271, 8.517], [9.196, 4.045, 5.276], [6.147, 2.459, 11.538], [6.574, 5.562, 9.49], [7.414, 4.679, 12.412], [6.15, 9.936, 8.088], [1.002, 10.329, 7.936], [6.106, 3.703, 12.616], [3.392, 6.002, 7.318], [3.493, 7.612, 7.595], [9.817, 4.114, 11.596], [0.441, 7.893, 5.642], [5.853, 1.203, 6.126], [0.282, 7.858, 7.283], [1.754, 5.787, 7.385], [6.083, 5.442, 6.584], [8.144, 5.331, 9.857], [5.221, 0.343, 10.454], [0.398, 6.431, 8.094], [9.341, 2.633, 6.065], [5.929, 4.148, 9.683], [3.839, 2.736, 9.992], [2.081, 8.043, 5.37], [0.166, 2.857, 6.967], [4.703, 9.292, 5.96], [3.033, 4.076, 9.546], [6.062, 10.117, 6.472], [10.09, 9.16, 5.06], [2.786, 4.606, 13.701], [6.029, 2.026, 8.587], [3.417, 5.233, 12.296], [9.2, 10.286, 5.836], [1.059, 9.317, 9.193], [1.51, 3.745, 9.115], [1.14, 9.71, 10.75], [9.614, 5.577, 7.498], [10.445, 0.265, 10.958], [5.475, 2.644, 10.019], [9.778, 2.344, 9.455], [6.267, 6.156, 8.027], [3.814, 6.689, 12.88], [4.55, 5.86, 6.117], [2.623, 10.257, 11.147], [10.116, 6.56, 5.13], [7.469, 5.895, 5.81], [5.995, 3.833, 6.588], [8.076, 2.392, 7.045], [6.572, 10.226, 9.636], [4.656, 8.513, 11.301], [9.087, 5.544, 5.921], [9.239, 1.267, 10.551], [3.85, 4.76, 8.288], [0.782, 8.371, 11.576], [1.068, 5.975, 12.49], [5.92, 6.493, 10.591], [0.33, 6.845, 11.353], [6.465, 2.39, 7.07], [8.967, 1.974, 11.992], [0.421, 6.506, 9.722], [8.597, 5.137, 11.39], [4.803, 4.455, 12.149], [8.024, 0.752, 17.877], [4.576, 0.688, 19.93], [8.068, 1.95, 21.509], [9.896, 2.211, 17.537], [0.991, 5.902, 17.512], [4.693, 5.833, 17.797], [6.314, 3.101, 21.938], [6.93, 7.662, 12.722], [8.324, 7.13, 14.076], [9.814, 4.536, 20.407], [9.886, 10.121, 18.281], [4.575, 5.938, 19.925], [9.821, 0.66, 21.883], [1.064, 0.694, 19.926], [4.57, 7.198, 21.506], [1.383, 7.88, 17.215], [0.443, 4.094, 16.37], [9.823, 8.351, 21.936], [8.071, 8.666, 20.123], [4.573, 8.665, 20.118], [5.622, 8.876, 14.678], [4.72, 2.701, 16.136], [4.569, 1.95, 21.509], [4.796, 5.047, 15.724], [6.226, 8.805, 16.603], [0.082, 2.968, 13.502], [3.514, 6.438, 14.786], [4.124, 7.43, 16.658], [1.065, 1.951, 21.508], [2.801, 5.17, 18.184], [1.065, 3.418, 20.116], [1.067, 7.201, 21.503], [2.669, 10.03, 18.35], [1.712, 6.055, 15.534], [0.679, 4.778, 14.134], [6.324, 0.66, 21.881], [4.568, 3.412, 20.114], [2.817, 5.908, 21.868], [9.821, 9.788, 20.41], [8.063, 5.944, 19.926], [2.816, 4.531, 20.404], [8.065, 3.417, 20.118], [1.059, 5.941, 19.923], [6.257, 7.322, 18.098], [9.378, 5.522, 14.374], [6.367, 4.759, 18.202], [10.057, 8.854, 16.575], [3.274, 8.68, 14.56], [2.818, 8.348, 21.934], [6.61, 2.045, 17.785], [4.69, 1.422, 17.695], [1.116, 10.286, 16.234], [6.318, 5.908, 21.882], [9.683, 4.566, 18.206], [6.318, 8.35, 21.94], [2.822, 9.136, 16.554], [6.324, 9.784, 20.412], [8.076, 0.693, 19.928], [1.198, 0.999, 17.9], [7.835, 6.148, 17.769], [6.316, 4.535, 20.409], [9.625, 7.067, 17.537], [9.816, 3.102, 21.936], [2.818, 0.659, 21.877], [8.07, 7.198, 21.51], [2.817, 3.1, 21.934], [4.588, 10.242, 16.591], [6.426, 10.01, 18.329], [1.07, 8.668, 20.112], [9.814, 5.91, 21.878], [2.821, 9.784, 20.409], [4.475, 9.29, 14.087], [9.668, 8.38, 14.712], [7.007, 8.84, 10.34], [7.386, 7.013, 15.897], [10.126, 3.553, 17.316], [9.801, 2.976, 12.412], [8.063, 9.773, 16.435], [5.926, 3.444, 14.216], [2.769, 2.113, 17.899], [5.134, 3.674, 15.339]]}, "structure_after_r2SCAN": {"cell_angstrom": [10.5, 10.5, 27.0], "elements": "O O Si O O O O Si Si O O Si O O O Si O O Si Si Si O O Si O O O Si O O Si Si O O O O O Si Si O O O Si Si O O Si O O Si O O O O O O O O O Si O Si Si O O O O Si Si O O Si O Hf O Hf O Hf Hf O O Hf Hf O O O O Hf O O O O O O O Hf O Hf O Hf O Hf O O Hf O O Hf O O O Hf O Hf O O O O O Hf O O O Hf O O O O Hf Hf O Hf Hf Hf O O O Hf O O O O O Hf B O O O B B O O O B", "tags": "0111010001010011100100100000110011000100101011101110101000011010111101111122111211212222112221121111121221112222222211111211121212211212222112221111111111", "positions_angstrom": [[2.293, 9.936, 7.036], [7.889, 0.708, 9.935], [5.991, 7.985, 11.27], [2.784, 5.152, 10.743], [10.026, 10.475, 7.241], [9.212, 6.822, 11.776], [7.614, 9.796, 5.933], [3.198, 8.731, 6.442], [0.568, 2.601, 8.509], [4.335, 10.694, 12.954], [9.346, 1.275, 5.144], [4.126, 10.298, 11.395], [1.461, 1.271, 8.517], [9.196, 4.045, 5.276], [6.13, 2.566, 11.611], [6.485, 5.634, 9.514], [7.389, 4.856, 12.374], [6.15, 9.936, 8.088], [1.002, 10.329, 7.936], [6.085, 3.881, 12.598], [3.392, 6.002, 7.318], [3.493, 7.612, 7.595], [9.765, 4.285, 11.543], [0.441, 7.893, 5.642], [5.853, 1.203, 6.126], [0.282, 7.858, 7.283], [1.754, 5.787, 7.385], [6.083, 5.442, 6.584], [8.069, 5.598, 9.873], [5.226, 0.562, 10.377], [0.398, 6.431, 8.094], [9.341, 2.633, 6.065], [6.002, 4.154, 9.716], [3.853, 2.787, 10.021], [2.081, 8.043, 5.37], [0.166, 2.857, 6.967], [4.703, 9.292, 5.96], [3.021, 4.093, 9.542], [6.062, 10.117, 6.472], [10.09, 9.16, 5.06], [2.748, 4.838, 13.671], [6.029, 2.026, 8.587], [3.379, 5.362, 12.23], [9.2, 10.286, 5.836], [1.003, 9.344, 9.202], [1.51, 3.744, 9.106], [1.11, 9.83, 10.726], [9.614, 5.577, 7.498], [10.398, 0.347, 10.98], [5.49, 2.644, 10.05], [9.77, 2.402, 9.447], [6.267, 6.156, 8.027], [3.755, 6.874, 12.671], [4.55, 5.86, 6.117], [2.569, 10.478, 11.018], [10.116, 6.56, 5.13], [7.469, 5.895, 5.81], [5.995, 3.833, 6.588], [8.076, 2.392, 7.045], [6.567, 10.331, 9.602], [4.566, 8.767, 11.276], [9.087, 5.544, 5.921], [9.218, 1.366, 10.562], [3.85, 4.76, 8.288], [0.823, 8.494, 11.579], [1.042, 6.106, 12.423], [5.686, 6.62, 10.482], [0.324, 6.992, 11.307], [6.465, 2.39, 7.07], [8.953, 2.126, 11.972], [0.4, 6.573, 9.713], [8.566, 5.333, 11.368], [4.765, 4.587, 12.109], [7.85, 1.286, 17.578], [4.406, 1.253, 19.647], [7.898, 2.515, 21.226], [9.677, 2.71, 17.324], [0.85, 6.428, 17.275], [4.549, 6.35, 17.544], [6.144, 3.666, 21.654], [6.779, 7.709, 12.632], [8.305, 7.408, 13.891], [9.644, 5.1, 20.123], [9.722, 10.642, 18.003], [4.406, 6.503, 19.641], [9.651, 1.224, 21.6], [0.895, 1.258, 19.642], [4.4, 7.762, 21.223], [1.226, 8.382, 16.919], [0.444, 4.464, 16.255], [9.654, 8.916, 21.653], [7.902, 9.231, 19.839], [4.403, 9.23, 19.834], [5.459, 9.165, 14.426], [4.424, 3.183, 15.95], [4.399, 2.515, 21.226], [4.716, 5.507, 15.53], [6.083, 9.28, 16.33], [-0.01, 3.19, 13.504], [3.404, 6.852, 14.574], [3.958, 7.925, 16.423], [0.896, 2.515, 21.224], [2.65, 5.707, 17.952], [0.895, 3.982, 19.833], [0.897, 7.766, 21.219], [2.534, 10.536, 18.047], [1.613, 6.481, 15.338], [0.644, 5.006, 14.09], [6.155, 1.224, 21.597], [4.398, 3.977, 19.831], [2.648, 6.473, 21.585], [9.651, 10.352, 20.126], [7.894, 6.508, 19.642], [2.647, 5.096, 20.12], [7.896, 3.981, 19.835], [0.89, 6.506, 19.639], [6.128, 7.837, 17.828], [9.363, 5.834, 14.372], [6.217, 5.278, 17.96], [9.895, 9.36, 16.304], [3.108, 9.064, 14.264], [2.648, 8.913, 21.651], [6.422, 2.55, 17.465], [4.519, 1.841, 17.44], [0.956, 10.783, 15.94], [6.149, 6.473, 21.599], [9.496, 5.094, 17.906], [6.148, 8.914, 21.656], [2.653, 9.632, 16.244], [6.154, 10.348, 20.128], [7.906, 1.257, 19.644], [1.034, 1.51, 17.603], [7.704, 6.636, 17.492], [6.147, 5.1, 20.125], [9.478, 7.602, 17.32], [9.646, 3.667, 21.653], [2.648, 1.224, 21.593], [7.9, 7.763, 21.227], [2.647, 3.664, 21.651], [4.434, 10.71, 16.233], [6.211, 10.562, 18.037], [0.9, 9.232, 19.829], [9.645, 6.474, 21.595], [2.651, 10.348, 20.126], [4.333, 9.66, 13.871], [9.544, 8.784, 14.464], [6.916, 8.944, 10.339], [7.28, 7.464, 15.657], [9.987, 4.029, 17.115], [9.75, 3.162, 12.385], [7.902, 10.269, 16.167], [5.929, 3.786, 14.219], [2.605, 2.586, 17.695], [5.006, 4.109, 15.206]]}, "run_times": ["melt and quench of 2 cells with the learned potential PET-MAD, 64 runs (154 atoms): 2,157 to 5,452 s each on 4 vCPUs (AMD EPYC, Intel Xeon).", "r²SCAN relaxation, 128 runs (154 atoms): 102 to 802 s each on 16 vCPUs (AMD EPYC, Intel Xeon).", "HSE06 single point, 4 runs (154 atoms): 323 to 417 s each on 16 vCPUs (AMD EPYC)."]}